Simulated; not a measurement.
{"formula": "Rb2Sr(CO3)2", "space_group": "R-3m", "property": "refractive index and optical absorption", "method": {"name": "r²SCAN by independent particles, moved to HSE06's gap, without excitons, local fields, phonons or spin–orbit coupling", "program": "dft", "known_error": "In our tests on 54 crystals with direct gaps over 1.2 eV, it missed the refractive index measured below the gap by 3% on average, while Abbe numbers were about a quarter too high, and absorption near the edge was often only half the measured."}, "notes": ["Local fields, which are strong in a molecule or a molecular ion, would lower the index most along its bonds, and can halve the birefringence, though they hardly changed a carbonate's.", "The remaining notes are on the crystal's structure and ground state.", "The gap in r²SCAN is typically 20 to 30% too narrow, by our tests."], "structure": {"cell": {"a": 5.603, "c": 19.216}, "sites": [["Rb", "6c", 0, 0, 0.2073], ["Sr", "3a", 0, 0, 0], ["C", "6c", 0, 0, 0.4131], ["O", "18h", 0.1329, 0.8671, 0.5867]], "relaxed_in": "r²SCAN", "starting_structure": "a calculated one, made by putting other elements into a structure from the Materials Project or the Crystallography Open Database and relaxing it with the learned potential PET-OMat"}, "values": {"refractive_index_at_long_wavelengths": 1.58, "electronic_permittivity": 2.49, "refractive_index_at_589_nm": 1.59, "refractive_index_at_589_nm_by_polarisation": {"across c": 1.64, "along c": 1.5}, "birefringence_at_long_wavelengths": 0.129, "birefringence_at_589_nm": 0.136, "abbe_number": 66, "onset_of_direct_absorption_at_1_per_μm_eV": 7.47, "onset_above_band_gap_eV": 1.52, "onset_of_direct_absorption_at_10_per_μm_eV": 7.8, "direct_absorption_at_589_nm_per_μm": 0, "efficiency_of_an_ideal_solar_cell_0.5_μm_thick_by_direct_absorption_percent": 0.0}, "ground_state": {"method": "r²SCAN", "program": "dft", "energy_above_hull_meV_per_atom": 5, "magnetic_order": "none"}, "notes_on_the_results": {"notes": ["Every transition is moved up by 1.18 eV, which makes the least direct gap 5.95 eV, as in HSE06. That is also its band gap.", "The transition across r²SCAN's least direct gap, at Γ, is forbidden or nearly so: its Kane energy 2|p|²/m is under 0.01 eV. The first transition at that point whose mean Kane energy is 1 eV or more lies 1.59 eV higher.", "Direct absorption that is under 1 per μm, but can still matter in a thick piece, begins at the least direct gap of 5.95 eV.", "Some polarisation reaches 1 per μm at 7.44 eV, and at 7.83 eV all of them do, a spread of 0.38 eV. By axis, it is first reached at 7.44 eV across c and 7.83 eV along c.", "Up to 13 eV, the mean ε₂, smoothed by 0.1 eV, has peaks of 4.8 at 8.8 eV and 2.0 at 11.6 eV.", "The onsets share the error of HSE06's gap. In our tests on crystals other than halides to which it gave 4 to 6 eV, HSE06 missed 14 measured band gaps by 0.4 eV on average, nearly always too narrow, and 28 edges of absorption by as much, either way."]}, "run_times": {"this_property": ["HSE06 single point with band energies (11 atoms, 36 k-points, bands at 2 k-points): 12 s on 16 vCPUs (Intel Xeon).", "r²SCAN single point with independent-particle optics (11 atoms, 108 k-points, 78 bands, k·p interpolation between the k-points): 45 s on 4 vCPUs (Intel Xeon).", "r²SCAN single point with independent-particle optics (11 atoms, 108 k-points, 1 k-point for the optics, 28 empty bands): 11 s on 4 vCPUs (Intel Xeon).", "Together these used 6.9 vCPU-minutes."]}}